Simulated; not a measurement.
{"formula": "Ba2CuZnSb2F14", "space_group": "C2/c", "property": "relaxed structure and formation energy", "method": {"name": "r²SCAN", "program": "dft", "known_error": "On oxides and halides in our tests, it missed measured formation enthalpies by 0.07 eV per atom and volumes by 1% on average. Its competing phases and elements may have used any of our builds. Put on one zero, their energies agreed within 0.13 meV per atom in nine of ten, but about one magnetic run in fifty ended in another state."}, "notes": ["The values with spin–orbit coupling rest on a further run, with no atom moved and the spins started along c. All the others leave it out.", "The hull is built from a list of measured and predicted phases of these elements, in the same method. Most of those were relaxed by a learned potential and then loosely by DFT, which in a few left the potential's cell as it was.", "In our tests the cohesive energies of 22 transition metals missed by 0.4 eV per atom on average, and a compound carries its elements' errors in proportion.", "A label such as F1 counts that element's sites, in the structure's order.", "Our list of phases has no other structure of this formula, so none was compared.", "The relaxed crystal is itself among the listed phases, one from the Materials Project.", "r²SCAN can choose the wrong magnetic order, or give one to a crystal that really has none."], "caution": "Some of these results are doubtful; see the notes after them.", "structure": {"cell": {"a": 14.576, "b": 5.076, "c": 16.486, "beta": 88.95}, "sites": [["Ba", "8f", 0.1719, 0.4273, 0.1255], ["Cu", "4a", 0, 0, 0], ["Zn", "4e", 0, 0.9472, 0.25], ["Sb", "8f", 0.1194, 0.4513, 0.3747], ["F", "8f", 0.0009, 0.3404, 0.6698], ["F", "8f", 0.0338, 0.1321, 0.1011], ["F", "8f", 0.0774, 0.3067, 0.5138], ["F", "8f", 0.1055, 0.1667, 0.2523], ["F", "8f", 0.1419, 0.2137, 0.9376], ["F", "8f", 0.1779, 0.3423, 0.782], ["F", "8f", 0.2399, 0.0871, 0.5981]], "relaxed_in": "r²SCAN", "before_relaxation": {"source": "a calculated one from the Materials Project", "space_group": "C2/c", "cell": {"a": 14.453, "b": 5.353, "c": 16.272, "beta": 90.14}, "sites": [["Ba", "8f", 0.1768, 0.4134, 0.1283], ["Cu", "4a", 0, 0, 0], ["Zn", "4e", 0, 0.9498, 0.25], ["Sb", "8f", 0.1124, 0.4584, 0.3781], ["F", "8f", 0.0154, 0.3365, 0.67], ["F", "8f", 0.0303, 0.123, 0.1093], ["F", "8f", 0.0799, 0.2889, 0.5104], ["F", "8f", 0.1103, 0.1637, 0.2653], ["F", "8f", 0.1501, 0.2373, 0.9518], ["F", "8f", 0.177, 0.3384, 0.7856], ["F", "8f", 0.247, 0.1294, 0.6035]]}}, "values": {"formation_energy_eV_per_atom": -2.889, "energy_above_hull_meV_per_atom": 67, "cohesive_energy_eV_per_atom": 4.23, "band_gap_eV": 2.21, "gap_is_direct": true, "least_direct_gap_eV": 2.21, "density_g_per_cm3": 4.97, "volume_Å3_per_atom": 15.24, "magnetic_order": "ferromagnetic", "kind_of_order_is_decided_in_this_method": false, "net_moment_μB_per_formula_unit": 1.0, "formation_energy_with_spin_orbit_eV_per_atom": -2.884, "band_gap_with_spin_orbit_eV": 2.2, "dimensions_of_bonding": 3, "is_polar": false, "nearest_neighbours_Å": {"Cu–F": 1.87, "Zn–F": 1.9, "Sb–F": 2.02, "Ba–F": 2.55}, "neighbours": {"Ba": "10 F at 2.55 to 3.32 Å [2 more F at 3.97 to 4.04 Å]", "Cu": "6 F (2 at 1.87, 2 at 1.94 and 2 at 2.54 Å)", "Zn": "6 F (2 at 1.90, 2 at 1.97 and 2 at 2.67 Å) [2 more F at 3.04 Å]", "Sb": "7 F (4 at 2.02 to 2.19 and 3 at 2.47 to 2.78 Å)", "F1": "1 Zn at 1.97 Å, 1 Sb at 2.19 Å (Zn–F–Sb 126°) and 1 Ba at 2.84 Å", "F2": "1 Cu at 1.87 Å, 1 Ba at 2.55 Å, 1 Zn at 2.67 Å and 1 Sb at 2.78 Å", "F3": "1 Cu at 1.94 Å, 1 Sb at 2.47 Å and 1 Ba at 2.68 Å", "F4": "1 Zn at 1.90 Å, 1 Sb at 2.49 Å and 1 Ba at 2.64 Å", "F5": "1 Sb at 2.02 Å, 1 Cu at 2.54 Å (Sb–F–Cu 115°) and 2 Ba at 2.98 and 3.32 Å", "F6 and F7": "1 Sb at 2.03 to 2.12 Å and 2 Ba at 2.69 to 3.02 Å"}, "shortest_distances_of_other_pairs_Å": {"Cu–Sb": 3.52, "Zn–Sb": 3.7, "Ba–Sb": 3.89, "Ba–Cu": 3.93}, "lowest_mixture_of_other_formulas": [{"formula": "BaSbF5", "space_group": "Pbcm", "share_of_atoms": 0.7, "formation_energy_eV_per_atom": -3.275, "structure_is_from": "the Materials Project"}, {"formula": "CuF2", "space_group": "P2_1/c", "share_of_atoms": 0.15, "formation_energy_eV_per_atom": -1.833, "structure_is_from": "the Materials Project"}, {"formula": "ZnF2", "space_group": "P4_2/mnm", "share_of_atoms": 0.15, "formation_energy_eV_per_atom": -2.591, "structure_is_from": "the Materials Project"}], "energy_above_that_mixture_meV_per_atom": 67}, "notes_on_the_results": {"notes": ["DFT reaches this structure both by itself and after a learned potential has taken the relaxation's first steps. No distortion of lower symmetry was looked for, except any that an order of spins or orbitals brings, so the crystal may be unstable against one.", "The lowest orders that were compared lie within 1 meV per magnetic atom of each other, so in this method the crystal would order only below about 10 K, if at all, unless other pairs of spins couple more strongly.", "Through its 10 F, Ba shares a face with 1 Sb, edges with 1 Ba, 1 Cu, 1 Zn and 3 Sb, and corners with 4 Ba, 2 Cu, 1 Zn and 1 Sb. Through its 6 F, Cu shares edges with 2 Ba and 2 Sb, and corners with 4 Ba, 2 Zn and 2 Sb. Through its 6 F, Zn shares edges with 2 Ba and 2 Sb, and corners with 2 Ba, 2 Cu and 2 Sb. Through its 7 F, Sb shares a face with 1 Ba, edges with 3 Ba, 1 Cu and 1 Zn, and corners with 1 Ba, 1 Cu and 1 Zn.", "The formation energy is relative to bcc Ba, fcc Cu, hcp Zn, rhombohedral Sb and F₂ molecules.", "The magnetic order is undecided, since the lowest states are too close to rank with confidence.", "The band gap is direct, at the zone-boundary point k = (1, 0, 0). Both edges of the gap belong to the minority spin. Here k is in the reciprocal axes of the conventional cell.", "Without a U, the gap in r²SCAN of a compound with moments on an open d shell can be several times too narrow."]}, "run_times": {"relaxation_and_ground_state": ["The learned potential PET-MAD, first guess at the structure, which DFT may not use (40 atoms): 12 s on 4 vCPUs (Intel Xeon).", "r²SCAN single point, 2 runs (spin-polarised): 3 s (40 atoms, 24 k-points) and 5 s (80 atoms, 12 k-points, light settings) on one H100 GPU.", "r²SCAN single point, 3 runs: from 11 s (40 atoms, 15 k-points, light settings) to 94 s (40 atoms, 24 k-points, spin-polarised) on 4 vCPUs, summing to 2.6 min.", "r²SCAN single point, 13 runs (spin-polarised): from 8 s (40 atoms, 16 k-points, light settings) to 84 s (40 atoms, 80 k-points) on 16 vCPUs, summing to 7.6 min.", "r²SCAN relaxation, 2 runs (40 atoms, spin-polarised): 57 s (12 k-points, 9 steps) and 93 s (24 k-points, 11 steps) on 16 vCPUs (Intel Xeon).", "r²SCAN single point with band energies, 3 runs (40 atoms, spin-polarised): from 35 s (15 k-points, bands at 13 k-points) to 2.0 min (80 k-points, bands at 36 k-points) on 16 vCPUs (Intel Xeon), summing to 4.0 min.", "r²SCAN+SOC single point with band energies (40 atoms, 15 k-points, bands at 13 k-points): 40 s on 16 vCPUs (AMD EPYC).", "Together these used 4.1 vCPU-hours and 8 s of an H100."]}}